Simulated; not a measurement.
{"formula": "Tl2Cu3RuF12", "space_group": "C2/m", "property": "Bader charges", "method": {"name": "r²SCAN+U (U = 3 eV on Cu), with Bader's analysis of the density", "program": "our DFT code", "known_error": "In our tests on over 100 crystals, our DFT code's and VASP's mean charges of an element differed by 0.01 e in the median, and by about 0.3 e at most, in perchlorates, where our DFT code's match a calculation with all the electrons."}, "notes": ["Sites are numbered by element in the order of the structure's list, and are given only where an element's atoms differ by 0.05 e or more.", "A Bader charge is not an oxidation state: in a salt it's usually smaller, and in an alloy it also counts how the atoms share the space.", "Our own script averages the atoms' charges, and gives any maximum of the density on a bond between two like atoms of a non-metal or metalloid to those atoms.", "The values leave out spin–orbit coupling.", "The remaining notes are on the crystal's structure and ground state.", "The magnetic orders were compared without spin–orbit coupling, which is strong on Ru, and can change which is lowest.", "r²SCAN+U can choose the wrong magnetic order, or give one to a crystal that really has none.", "Where Cu is beyond divalent, the gap and the moments can be false: r²SCAN with a U gave both to LaCuO₃, whose films are paramagnetic metals (Wang et al., arXiv:2504.07369, 2025)."], "caution": "The crystal's structure or ground state is in some doubt; see the notes after the results.", "structure": {"cell": {"a": 12.164, "b": 7.129, "c": 7.758, "beta": 122.16}, "sites": [["Tl", "4i", 0.3639, 0, 0.7013], ["Cu", "2a", 0, 0, 0], ["Cu", "4e", 0.25, 0.25, 0], ["Ru", "2c", 0, 0, 0.5], ["F", "4i", 0.0795, 0, 0.3396], ["F", "4i", 0.3167, 0, 0.0409], ["F", "8j", 0.1225, 0.1934, 0.6587], ["F", "8j", 0.1235, 0.194, 0.065]], "relaxed_in": "r²SCAN+U (U = 3 eV on Cu)", "starting_structure": "a calculated one from the Alexandria database"}, "values": {"mean_charges_e": {"Tl": 0.92, "Cu": 1.46, "Ru": 2.19, "F": -0.7}, "charges_of_unlike_sites_e": {"F1": -0.68, "F2": -0.74, "F3": -0.66, "F4": -0.73}, "mean_basin_volumes_Å3": {"Tl": 33.9, "Cu": 9.0, "Ru": 10.6, "F": 14.5}}, "ground_state": {"method": "r²SCAN+U", "program": "our DFT code", "energy_above_hull_meV_per_atom": 20, "magnetic_order": "ferrimagnetic", "kind_of_order_is_decided_in_this_method": false}, "notes_on_the_results": {"notes": ["The basins leave out 2% of the cell, where the density is under 0.001 electrons per bohr³.", "The remaining notes are on the crystal's structure and ground state.", "The crystal's relaxation began in space group R-3m with 18 atoms in the primitive cell, and didn't keep that symmetry.", "The magnetic order is undecided, since the lowest states are too close to rank with confidence.", "The crystal has moments on Ru, which has no U, and in our tests on such compounds the gap in r²SCAN+U was typically a third of HSE06's."]}, "run_times": {"this_property": ["Our DFT code, r²SCAN+U single point with Bader charges (18 atoms, 200 k-points, spin-polarised): 80 s on 16 vCPUs (Intel Xeon)."]}}